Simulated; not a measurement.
{"formula": "KNdS2", "space_group": "R-3m", "property": "effective masses", "method": {"name": "r²SCAN+rVV10 without spin–orbit coupling or phonons, as the bare bands' conductivity masses, averaged over each edge's carriers at 300 K", "program": "Our DFT code and BoltzTraP2 26.3.1", "known_error": "We have no test with 4f electrons in the core, and in our tests against HSE06 with spin–orbit coupling, r²SCAN's mean masses were 8% off for the electrons of 12 semiconductors and 13% off for the holes of nine, which were mostly too light."}, "notes": ["A carrier's mass is the harmonic mean over directions.", "The distance to the next band is the least at one k-point, among the states within 0.1 eV of the edge.", "Real 4f levels, which are left out, can lie within the gap, and then take the place of a band edge.", "Spin–orbit coupling splits a degenerate valence top, and can make the holes' density-of-states mass lighter.", "Coordinates of k are in the reciprocal axes of the conventional cell.", "The remaining notes are on the crystal's structure and ground state.", "Nd is calculated as trivalent, with its 4f electrons held in the core, so their moment and levels are left out. Its PAW file is pslibrary's, regenerated with an added f projector that was set by agreement with VASP.", "The gap in r²SCAN+rVV10 is usually too narrow, but the 4f levels that are left out, above all Pr's and Tb's, can really lie inside a wide gap, and make the real one narrower still."], "caution": "The crystal's structure or ground state is in some doubt; see the notes after the results.", "values": {"electron_mass_mₑ": 0.56, "electron_masses_by_direction_mₑ": {"in the ab plane": 0.5, "along c": 0.72}, "electron_density_of_states_mass_mₑ": 1.4, "effective_density_of_conduction_states_at_300_K_per_cm3": 4.1e+19, "conduction_bottom_at": "zone-boundary point k = (0, 0.5, 1)", "distance_to_the_next_conduction_band_eV": 2.48, "hole_mass_mₑ": 0.93, "hole_masses_by_direction_mₑ": {"in the ab plane": 0.68, "along c": 3.2}, "hole_density_of_states_mass_mₑ": 1.7, "effective_density_of_valence_states_at_300_K_per_cm3": 5.7e+19, "valence_top_at": "Γ", "distance_to_the_next_valence_band_eV": 0.0}, "structure": {"cell": {"a": 4.17, "c": 21.857}, "sites": [["K", "3a", 0, 0, 0], ["Nd", "3b", 0, 0, 0.5], ["S", "6c", 0, 0, 0.237]], "relaxed_in": "r²SCAN+rVV10", "starting_structure": "a measured one from the Crystallography Open Database"}, "ground_state": {"method": "r²SCAN+rVV10", "program": "our DFT code", "energy_above_hull_meV_per_atom": 0, "magnetic_order_without_4f_moments": "none"}, "notes_on_the_results": {"notes": ["Two bands meet at the valence top.", "The remaining notes are on the crystal's structure and ground state.", "Learned potentials relaxed some other structures of this formula and put them higher, and DFT didn't calculate them, so one may still be lower."]}, "run_times": {"this_property": ["Our DFT code, r²SCAN+rVV10 single point with band energies, 6 runs (4 atoms, 108 k-points): from 6 s (bands at 58 k-points) to 12 s (bands at 320 k-points) on 4 vCPUs (AMD EPYC), summing to 52 s.", "BoltzTraP2, band interpolation and Boltzmann transport (4 atoms, 4 bands, 692 irreducible k-points): 43 s on 4 vCPUs (AMD EPYC).", "Together these used 6.3 vCPU-minutes."]}}